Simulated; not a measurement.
{"formula": "MgPd3As", "space_group": "C2/m", "property": "Bader charges", "method": {"name": "r²SCAN, with Bader's analysis of the density", "program": "our DFT code", "known_error": "In our tests on over 100 crystals, our DFT code's and VASP's mean charges of an element differed by 0.01 e in the median, and by about 0.3 e at most, in perchlorates, where our DFT code's match a calculation with all the electrons."}, "notes": ["Sites are numbered by element in the order of the structure's list, and are given only where an element's atoms differ by 0.05 e or more.", "A Bader charge is not an oxidation state: in a salt it's usually smaller, and in an alloy it also counts how the atoms share the space.", "Our own script averages the atoms' charges, and gives any maximum of the density on a bond between two like atoms of a non-metal or metalloid to those atoms.", "Electrons between the atoms, as in an electride, count as an atom's unless the density has a maximum there."], "structure": {"cell": {"a": 14.623, "b": 3.985, "c": 5.502, "beta": 103.2}, "sites": [["Mg", "4i", 0.4097, 0, 0.2021], ["Pd", "2a", 0, 0, 0], ["Pd", "2c", 0, 0, 0.5], ["Pd", "4i", 0.1968, 0, 0.6546], ["Pd", "4i", 0.397, 0, 0.69], ["As", "4i", 0.1848, 0, 0.1727]], "relaxed_in": "r²SCAN", "starting_structure": "a calculated one from the Alexandria database"}, "values": {"mean_charges_e": {"Mg": 1.62, "Pd": -0.48, "As": -0.19}, "charges_of_unlike_sites_e": {"Pd1": -0.55, "Pd2": -0.63, "Pd3": -0.35, "Pd4": -0.49}, "mean_basin_volumes_Å3": {"Mg": 5.5, "Pd": 18.1, "As": 18.3}}, "ground_state": {"method": "r²SCAN", "program": "our DFT code", "energy_above_hull_meV_per_atom": 28, "magnetic_order": "none"}, "run_times": {"this_property": ["Our DFT code, r²SCAN single point with Bader charges (10 atoms, 648 k-points): 20 s on 16 vCPUs (AMD EPYC)."]}}